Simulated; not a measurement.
{"material": "Ta₂Ni on GaAs(110)", "family": "metallic compounds on III–V and II–VI semiconductors", "design": {"semiconductor": "GaAs", "face": "(110)", "contact": "Ta2Ni"}, "name": "Ta₂Ni on GaAs(110)", "semiconductor": "GaAs", "semiconductor_face": "(110)", "contact": "Ta2Ni", "contact_structure": "relaxed from COD 1524530", "contact_space_group": "I4/mcm", "spin": "none, so any magnetic order is left out", "terminating_element": null, "segregated_element": null, "method": "Periodic cells of alternating semiconductor and contact, each with two interfaces and its own orientation of the contact, which takes the strain. The learned potential PET-MAD chose each cell's endings and arrangement. Our DFT code then relaxed all but the semiconductor's middle in r²SCAN (PAW, 480 eV). A barrier joins r²SCAN's Fermi level to the bulk's HSE06 band edges through the electrostatic potential in that middle, with spin–orbit coupling in the valence edge. It and the interface energy are means of the cell's two interfaces. The interface energy is against the bulk semiconductor and the strained contact, whose strain energy is the learned potential's, at the chemical potentials given, which are in the middle of any range that is left free, and against the pure element for any added atoms. That with no reservoir has each cell at the potentials that favour it least, of those that the two crystals allow. A relaxation has settled once its forces are under 0.12 eV/Å and the next step promises under 0.03 eV, or once they are under 0.35 eV/Å and two steps have gained under 0.03 eV.", "check_against_measurements": {"summary": "This method failed its comparison with measurements on such contacts. Against 47 published barriers of cleanly laid contacts on III–V crystals, nearly all pure metals and two on an antimony-covered face, it was 0.30 eV off (root mean square), and 0.19 eV too low on average. The difference between two contacts on one crystal was 0.22 eV off, which is worse than the 0.17 eV of predicting none, though the difference between two semiconductors under one metal did beat that. These compounds, the ordered alloys and interface energies are unchecked. So these values are this method's, and aren't known to be a real contact's.", "properties": {}}, "notes": ["arsenic's chemical potential is against its layers as r²SCAN relaxed them, which lie much further apart than in grey arsenic", "every interface is clean and at 0 K; the search lets the outer 3 to 4 Å of each crystal mix, which for a reactive metal can take up most or all of the contact, as that may be only 11 Å thick", "the search is short and can miss the lowest arrangement, and the barriers have no image lowering or band bending", "the k-mesh is shifted to leave out the zone's centre, so states at a band's very edge aren't sampled; a negative barrier means that the Fermi level lies in the band, and its size is rough", "VASP supplied the band edges' small steps from the k-mesh to the true extrema, and the spin–orbit shift"], "caution": "Some of these results are doubtful; see the notes after them.", "electron_barrier_eV": 0.56, "hole_barrier_eV": 0.66, "hse06_band_gap_eV": 1.23, "interface_energy_J_per_m2": 1.08, "interface_energy_with_no_reservoir_J_per_m2": 1.24, "values_are": "means over the cells", "cells_without_a_result": 0, "barrier_standard_error_eV": 0.11, "barrier_standard_error_is": "from the difference between a cell's two interfaces", "chemical_potentials_against_the_elements_eV": {"Ga": -0.45, "As": -0.45, "Ta": -0.19, "Ni": -0.38}, "cells": [{"contact_face": "(100)", "contact_strains_percent": [5.8, -4.4], "area_angstrom2": 90.9, "formula": "As52Ga51Ni30Ta49", "electron_barrier_eV": 0.59, "hole_barrier_eV": 0.64, "interface_energy_J_per_m2": 0.99, "k_mesh": [4, 2, 1], "largest_force_eV_per_angstrom": 0.067, "relaxation_settled": true, "thickest_mixed_layer_angstrom": 0.3, "contact_atoms": 79, "contact_atoms_over_3.6_angstrom_from_the_semiconductors": 43, "structure_from_the_learned_potential": {"lattice_angstrom": [[8.019, 0.0, 0.0], [0.0, 11.341, 0.0], [2.652, 2.14, 38.475]], "species": ["Ni", "Ni", "Ni", "Ni", "Ni", "Ni", "Ta", "Ta", "Ta", "Ta", "Ta", "Ta", "Ta", "Ta", "Ta", "Ta", "Ta", "Ta", "Ni", "Ni", "Ni", "Ni", "Ni", "Ni", "Ga", "Ga", "As", "Ga", "As", "Ta", "As", "As", "As", "As", "As", "Ga", "As", "Ga", "Ga", "Ga", "Ga", "Ga", "Ga", "Ga", "As", "As", "As", "As", "Ga", "As", "Ga", "As", "Ga", "As", "Ga", "As", "Ga", "As", "Ga", "As", "Ga", "As", "Ga", "As", "Ga", "As", "Ga", "As", "Ga", "As", "Ga", "As", "Ga", "As", "Ga", "As", "Ga", "As", "Ga", "As", "Ga", "As", "Ga", "As", "Ga", "As", "Ga", "As", "Ga", "As", "Ga", "As", "Ga", "As", "Ga", "As", "Ga", "As", "Ga", "As", "Ga", "As", "Ga", "As", "As", "As", "As", "As", "Ga", "Ga", "Ga", "Ga", "Ga", "Ga", "As", "As", "Ga", "Ga", "As", "As", "As", "As", "Ga", "As", "As", "Ga", "Ga", "Ga", "Ni", "Ni", "Ni", "Ni", "Ni", "Ni", "Ta", "Ta", "Ta", "Ta", "Ta", "Ta", "Ta", "Ta", "Ta", "Ta", "Ta", "Ta", "Ni", "Ni", "Ni", "Ni", "Ni", "Ni", "Ta", "Ta", "Ta", "Ta", "Ta", "Ta", "Ta", "Ta", "Ta", "Ta", "Ta", "Ta", "Ni", "Ni", "Ni", "Ni", "Ni", "Ni", "Ta", "Ta", "Ta", "Ta", "Ta", "Ta", "Ta", "Ta", "Ta", "Ta", "Ta", "Ta"], "cartesian_positions_angstrom": [[1.993, 4.339, -16.19], [3.326, 2.444, -16.18], [0.632, 6.246, -16.162], [4.657, 0.553, -16.158], [7.295, 8.134, -16.116], [5.976, 10.008, -16.116], [0.472, 10.391, -15.25], [6.135, 5.91, -15.194], [5.84, 2.806, -15.198], [3.459, 9.643, -15.222], [0.825, 2.079, -15.206], [3.128, 6.589, -15.131], [0.515, 4.706, -14.17], [3.475, 3.969, -14.11], [3.215, 0.933, -14.128], [0.785, 7.788, -14.08], [6.116, 11.503, -14.071], [5.793, 8.537, -13.958], [1.958, 10.012, -13.133], [0.669, 0.564, -13.13], [4.647, 6.275, -13.031], [6.04, 4.376, -13.027], [7.375, 2.439, -13.071], [3.241, 8.108, -13.03], [5.056, 2.166, -12.519], [7.05, 6.55, -12.544], [7.714, 9.848, -12.481], [1.801, 2.578, -12.428], [4.201, 10.237, -12.474], [2.064, 5.977, -12.228], [4.115, 4.428, -11.608], [7.941, 4.229, -11.586], [5.924, 1.441, -10.211], [2.102, 7.31, -10.034], [1.964, 1.366, -10.195], [7.923, 11.31, -10.267], [6.114, 7.211, -10.097], [3.992, 11.288, -10.099], [0.074, 5.841, -9.661], [4.11, 5.902, -9.659], [5.988, 2.79, -8.074], [1.992, 2.745, -8.078], [6.068, 8.552, -8.012], [1.987, 8.608, -7.945], [8.012, 10.012, -8.11], [4.027, 9.932, -8.052], [0.013, 4.168, -7.931], [3.986, 4.197, -7.951], [0.0, 0.0, -6.015], [6.015, 7.088, -6.015], [0.0, 5.671, -6.015], [6.015, 1.418, -6.015], [4.01, 0.0, -6.015], [2.005, 7.088, -6.015], [4.01, 5.671, -6.015], [2.005, 1.418, -6.015], [2.005, 2.835, -4.01], [0.0, 9.924, -4.01], [2.005, 8.506, -4.01], [0.0, 4.253, -4.01], [6.015, 2.835, -4.01], [4.01, 9.924, -4.01], [6.015, 8.506, -4.01], [4.01, 4.253, -4.01], [4.01, 5.671, -2.005], [2.005, 1.418, -2.005], [4.01, 11.341, -2.005], [2.005, 7.088, -2.005], [8.019, 5.671, -2.005], [6.015, 1.418, -2.005], [8.019, 11.341, -2.005], [6.015, 7.088, -2.005], [6.015, 8.506, 0.0], [4.01, 4.253, 0.0], [6.015, 2.835, 0.0], [4.01, 9.924, 0.0], [2.005, 8.506, 0.0], [0.0, 4.253, 0.0], [2.005, 2.835, 0.0], [0.0, 9.924, 0.0], [0.0, 0.0, 2.005], [6.015, 7.088, 2.005], [0.0, 5.671, 2.005], [6.015, 1.418, 2.005], [4.01, 0.0, 2.005], [2.005, 7.088, 2.005], [4.01, 5.671, 2.005], [2.005, 1.418, 2.005], [2.005, 2.835, 4.01], [0.0, 9.924, 4.01], [2.005, 8.506, 4.01], [0.0, 4.253, 4.01], [6.015, 2.835, 4.01], [4.01, 9.924, 4.01], [6.015, 8.506, 4.01], [4.01, 4.253, 4.01], [4.01, 5.671, 6.015], [2.005, 1.418, 6.015], [4.01, 0.0, 6.015], [2.005, 7.088, 6.015], [0.0, 5.671, 6.015], [6.015, 1.418, 6.015], [0.0, 0.0, 6.015], [6.015, 7.088, 6.015], [4.003, 4.127, 7.869], [8.006, 4.157, 7.905], [8.015, 9.951, 8.082], [4.011, 10.028, 8.124], [2.053, 8.593, 8.01], [5.995, 8.578, 8.025], [1.974, 2.772, 8.053], [5.99, 2.741, 8.074], [0.138, 5.845, 9.583], [4.103, 5.748, 9.598], [2.155, 7.157, 10.011], [6.11, 7.085, 10.021], [7.968, 11.37, 10.1], [3.876, 11.382, 10.247], [1.875, 1.523, 10.218], [5.931, 1.449, 10.24], [3.821, 4.354, 11.618], [0.12, 4.666, 11.682], [5.743, 2.762, 12.453], [3.712, 10.044, 12.514], [0.197, 10.509, 12.535], [2.92, 6.812, 12.528], [1.013, 2.363, 12.514], [6.214, 6.46, 12.543], [1.991, 4.588, 13.056], [3.31, 2.631, 13.118], [0.619, 6.517, 13.141], [4.651, 0.777, 13.195], [7.335, 8.414, 13.198], [5.967, 10.249, 13.215], [4.519, 5.008, 14.069], [1.818, 8.808, 14.061], [7.401, 4.194, 14.081], [2.101, 0.411, 14.119], [4.714, 8.022, 14.165], [7.202, 1.18, 14.182], [4.806, 2.36, 15.232], [2.127, 6.143, 15.226], [1.786, 3.058, 15.222], [7.113, 6.841, 15.235], [4.476, 10.634, 15.305], [7.458, 9.905, 15.314], [1.953, 10.261, 16.191], [3.271, 8.382, 16.197], [5.967, 4.595, 16.198], [4.62, 6.486, 16.2], [0.635, 0.81, 16.209], [7.31, 2.706, 16.206], [6.146, 0.467, 17.198], [0.779, 8.015, 17.17], [3.46, 4.243, 17.15], [3.129, 1.174, 17.168], [5.782, 8.721, 17.202], [0.455, 4.952, 17.157], [5.786, 3.055, 18.282], [0.442, 10.603, 18.297], [3.108, 6.833, 18.279], [0.797, 2.358, 18.289], [3.46, 9.922, 18.302], [6.141, 6.134, 18.282], [0.618, 6.484, 19.258], [3.289, 2.704, 19.249], [5.963, 10.262, 19.279], [1.956, 4.595, 19.251], [4.628, 0.813, 19.262], [7.299, 8.373, 19.275], [7.486, 4.248, 20.229], [2.128, 0.469, 20.245], [4.801, 8.023, 20.234], [4.447, 4.936, 20.222], [7.131, 1.154, 20.242], [1.765, 8.73, 20.253], [7.14, 6.843, 21.359], [1.785, 3.054, 21.346], [4.443, 10.607, 21.348], [2.122, 6.132, 21.347], [4.802, 2.349, 21.329], [7.455, 9.91, 21.387]]}, "structure_relaxed_in_r2scan": {"lattice_angstrom": [[8.019, 0.0, 0.0], [0.0, 11.341, 0.0], [2.663, 2.136, 38.553]], "species": ["Ni", "Ni", "Ni", "Ni", "Ni", "Ni", "Ta", "Ta", "Ta", "Ta", "Ta", "Ta", "Ta", "Ta", "Ta", "Ta", "Ta", "Ta", "Ni", "Ni", "Ni", "Ni", "Ni", "Ni", "Ga", "Ga", "As", "Ga", "As", "Ta", "As", "As", "As", "As", "As", "Ga", "As", "Ga", "Ga", "Ga", "Ga", "Ga", "Ga", "Ga", "As", "As", "As", "As", "Ga", "As", "Ga", "As", "Ga", "As", "Ga", "As", "Ga", "As", "Ga", "As", "Ga", "As", "Ga", "As", "Ga", "As", "Ga", "As", "Ga", "As", "Ga", "As", "Ga", "As", "Ga", "As", "Ga", "As", "Ga", "As", "Ga", "As", "Ga", "As", "Ga", "As", "Ga", "As", "Ga", "As", "Ga", "As", "Ga", "As", "Ga", "As", "Ga", "As", "Ga", "As", "Ga", "As", "Ga", "As", "As", "As", "As", "As", "Ga", "Ga", "Ga", "Ga", "Ga", "Ga", "As", "As", "Ga", "Ga", "As", "As", "As", "As", "Ga", "As", "As", "Ga", "Ga", "Ga", "Ni", "Ni", "Ni", "Ni", "Ni", "Ni", "Ta", "Ta", "Ta", "Ta", "Ta", "Ta", "Ta", "Ta", "Ta", "Ta", "Ta", "Ta", "Ni", "Ni", "Ni", "Ni", "Ni", "Ni", "Ta", "Ta", "Ta", "Ta", "Ta", "Ta", "Ta", "Ta", "Ta", "Ta", "Ta", "Ta", "Ni", "Ni", "Ni", "Ni", "Ni", "Ni", "Ta", "Ta", "Ta", "Ta", "Ta", "Ta", "Ta", "Ta", "Ta", "Ta", "Ta", "Ta"], "cartesian_positions_angstrom": [[1.987, 4.347, -16.242], [3.314, 2.465, -16.213], [0.622, 6.254, -16.207], [4.65, 0.57, -16.213], [7.295, 8.142, -16.167], [5.971, 10.02, -16.18], [0.446, 10.397, -15.282], [6.138, 5.921, -15.215], [5.829, 2.822, -15.217], [3.47, 9.637, -15.256], [0.815, 2.095, -15.235], [3.102, 6.569, -15.173], [0.53, 4.721, -14.212], [3.473, 3.993, -14.12], [3.191, 0.927, -14.198], [0.784, 7.798, -14.1], [6.089, 11.522, -14.139], [5.81, 8.553, -14.038], [1.942, 10.03, -13.19], [0.611, 0.56, -13.185], [4.63, 6.295, -13.09], [6.046, 4.41, -13.062], [7.369, 2.469, -13.138], [3.244, 8.124, -13.08], [5.07, 2.171, -12.494], [7.022, 6.598, -12.504], [7.699, 9.84, -12.502], [1.784, 2.55, -12.446], [4.171, 10.274, -12.507], [2.035, 5.976, -12.24], [4.172, 4.469, -11.63], [7.939, 4.239, -11.618], [5.889, 1.411, -10.189], [2.123, 7.282, -10.012], [1.966, 1.399, -10.185], [7.931, 11.334, -10.299], [6.13, 7.2, -10.057], [3.954, 11.254, -10.103], [0.104, 5.839, -9.675], [4.12, 5.896, -9.63], [5.995, 2.779, -8.088], [1.996, 2.745, -8.079], [6.07, 8.559, -8.009], [1.972, 8.604, -7.946], [8.011, 10.028, -8.114], [4.018, 9.924, -8.035], [0.016, 4.171, -7.935], [3.994, 4.186, -7.935], [0.0, 0.0, -6.015], [6.015, 7.088, -6.015], [0.0, 5.671, -6.015], [6.015, 1.418, -6.015], [4.01, 0.0, -6.015], [2.005, 7.088, -6.015], [4.01, 5.671, -6.015], [2.005, 1.418, -6.015], [2.005, 2.835, -4.01], [0.0, 9.924, -4.01], [2.005, 8.506, -4.01], [0.0, 4.253, -4.01], [6.015, 2.835, -4.01], [4.01, 9.924, -4.01], [6.015, 8.506, -4.01], [4.01, 4.253, -4.01], [4.01, 5.671, -2.005], [2.005, 1.418, -2.005], [4.01, 11.341, -2.005], [2.005, 7.088, -2.005], [8.019, 5.671, -2.005], [6.015, 1.418, -2.005], [8.019, 11.341, -2.005], [6.015, 7.088, -2.005], [6.015, 8.506, 0.0], [4.01, 4.253, 0.0], [6.015, 2.835, 0.0], [4.01, 9.924, 0.0], [2.005, 8.506, 0.0], [0.0, 4.253, 0.0], [2.005, 2.835, 0.0], [0.0, 9.924, 0.0], [0.0, 0.0, 2.005], [6.015, 7.088, 2.005], [0.0, 5.671, 2.005], [6.015, 1.418, 2.005], [4.01, 0.0, 2.005], [2.005, 7.088, 2.005], [4.01, 5.671, 2.005], [2.005, 1.418, 2.005], [2.005, 2.835, 4.01], [0.0, 9.924, 4.01], [2.005, 8.506, 4.01], [0.0, 4.253, 4.01], [6.015, 2.835, 4.01], [4.01, 9.924, 4.01], [6.015, 8.506, 4.01], [4.01, 4.253, 4.01], [4.01, 5.671, 6.015], [2.005, 1.418, 6.015], [4.01, 0.0, 6.015], [2.005, 7.088, 6.015], [0.0, 5.671, 6.015], [6.015, 1.418, 6.015], [0.0, 0.0, 6.015], [6.015, 7.088, 6.015], [3.996, 4.105, 7.851], [8.01, 4.162, 7.902], [8.01, 9.939, 8.071], [4.012, 10.037, 8.118], [2.058, 8.59, 8.012], [5.985, 8.569, 8.034], [1.965, 2.761, 8.055], [6.002, 2.744, 8.069], [0.129, 5.841, 9.598], [4.065, 5.704, 9.594], [2.152, 7.156, 9.996], [6.068, 7.04, 9.979], [7.929, 11.346, 10.104], [3.884, 11.398, 10.261], [1.846, 1.488, 10.179], [5.928, 1.479, 10.208], [3.761, 4.312, 11.618], [0.166, 4.649, 11.694], [5.72, 2.749, 12.435], [3.727, 10.042, 12.528], [0.202, 10.531, 12.559], [2.913, 6.81, 12.496], [1.052, 2.372, 12.458], [6.234, 6.539, 12.489], [1.995, 4.607, 13.103], [3.299, 2.647, 13.198], [0.624, 6.513, 13.174], [4.619, 0.777, 13.248], [7.384, 8.446, 13.24], [5.973, 10.263, 13.226], [4.553, 5.027, 14.061], [1.843, 8.813, 14.097], [7.379, 4.204, 14.092], [2.085, 0.439, 14.165], [4.743, 8.048, 14.209], [7.172, 1.167, 14.227], [4.806, 2.404, 15.264], [2.156, 6.136, 15.228], [1.767, 3.094, 15.227], [7.113, 6.814, 15.249], [4.453, 10.657, 15.32], [7.484, 9.91, 15.334], [1.954, 10.269, 16.228], [3.275, 8.385, 16.23], [5.965, 4.606, 16.236], [4.63, 6.494, 16.214], [0.638, 0.828, 16.24], [7.304, 2.717, 16.228], [6.161, 0.505, 17.206], [0.803, 8.042, 17.17], [3.483, 4.262, 17.167], [3.112, 1.158, 17.18], [5.765, 8.709, 17.202], [0.437, 4.949, 17.168], [5.778, 3.065, 18.34], [0.424, 10.606, 18.336], [3.1, 6.827, 18.317], [0.81, 2.38, 18.325], [3.474, 9.935, 18.341], [6.164, 6.148, 18.332], [0.624, 6.496, 19.284], [3.289, 2.711, 19.276], [5.962, 10.268, 19.301], [1.957, 4.602, 19.287], [4.627, 0.82, 19.3], [7.303, 8.384, 19.306], [7.503, 4.273, 20.253], [2.14, 0.474, 20.256], [4.813, 8.028, 20.244], [4.434, 4.937, 20.235], [7.124, 1.152, 20.256], [1.758, 8.729, 20.27], [7.128, 6.844, 21.406], [1.762, 3.037, 21.396], [4.426, 10.596, 21.396], [2.152, 6.153, 21.399], [4.826, 2.375, 21.379], [7.479, 9.933, 21.435]]}}, {"contact_face": "(101)", "contact_strains_percent": [0.5, -7.0], "area_angstrom2": 90.9, "formula": "As53Ga55Ni32Ta63", "electron_barrier_eV": 0.54, "hole_barrier_eV": 0.69, "interface_energy_J_per_m2": 1.17, "rough_electron_barriers_at_the_semiconductors_upper_and_lower_faces_from_the_field_in_its_middle_eV": [0.33, 0.75], "k_mesh": [4, 4, 1], "largest_force_eV_per_angstrom": 0.055, "relaxation_settled": true, "thickest_mixed_layer_angstrom": 2.1, "contact_atoms": 95, "contact_atoms_over_3.6_angstrom_from_the_semiconductors": 58, "structure_from_the_learned_potential": {"lattice_angstrom": [[8.019, 5.671, 0.0], [-8.019, 5.671, 0.0], [-0.689, -0.642, 41.897]], "species": ["Ta", "Ta", "Ta", "Ta", "Ni", "Ni", "Ni", "Ni", "Ta", "Ta", "Ta", "Ta", "Ga", "Ta", "Ta", "Ta", "Ni", "Ni", "As", "Ni", "As", "Ni", "Ta", "Ta", "Ta", "Ga", "As", "Ta", "Ga", "As", "Ga", "Ga", "As", "Ga", "As", "Ga", "As", "As", "Ga", "As", "As", "Ga", "As", "Ga", "Ga", "As", "Ga", "Ga", "Ga", "Ga", "Ga", "As", "As", "As", "As", "Ga", "As", "Ga", "As", "Ga", "As", "Ga", "As", "Ga", "As", "Ga", "As", "Ga", "As", "Ga", "As", "Ga", "As", "Ga", "As", "Ga", "As", "Ga", "As", "Ga", "As", "Ga", "As", "Ga", "As", "Ga", "As", "Ga", "As", "Ga", "As", "Ga", "As", "Ga", "As", "Ga", "As", "Ga", "As", "Ga", "As", "Ga", "As", "Ga", "As", "Ga", "As", "Ga", "As", "Ga", "As", "As", "As", "As", "Ga", "As", "Ga", "Ga", "Ga", "Ga", "As", "As", "Ga", "Ga", "As", "Ga", "Ga", "Ga", "Ga", "As", "As", "Ta", "Ta", "Ta", "Ta", "Ni", "Ni", "Ni", "Ni", "Ta", "Ta", "Ta", "Ta", "Ta", "Ta", "Ta", "Ta", "Ni", "Ni", "Ni", "Ni", "Ta", "Ta", "Ta", "Ta", "Ta", "Ta", "Ta", "Ta", "Ni", "Ni", "Ni", "Ni", "Ta", "Ta", "Ta", "Ta", "Ta", "Ta", "Ta", "Ta", "Ni", "Ni", "Ni", "Ni", "Ta", "Ta", "Ta", "Ta", "Ta", "Ta", "Ta", "Ta", "Ni", "Ni", "Ni", "Ni", "Ta", "Ta", "Ta", "Ta", "Ta", "Ta", "Ta", "Ta", "Ni", "Ni", "Ni", "Ni", "Ta", "Ta", "Ta", "Ta"], "cartesian_positions_angstrom": [[2.811, 4.736, -18.022], [-3.299, 6.191, -18.014], [-1.287, 1.951, -17.91], [0.783, 8.972, -17.877], [-7.571, 5.749, -17.581], [-3.504, 8.558, -17.561], [-1.602, 4.391, -17.528], [2.453, 7.101, -17.44], [0.06, 6.258, -17.307], [-4.013, 3.392, -17.245], [6.078, 4.864, -17.239], [2.066, 2.044, -17.249], [0.334, 3.723, -16.247], [-5.625, 5.214, -16.024], [4.463, 6.702, -15.796], [-1.527, 7.935, -15.754], [2.034, 5.42, -15.665], [-0.01, 9.981, -15.643], [4.016, 4.03, -15.576], [-4.093, 7.3, -15.522], [-2.692, 5.387, -15.509], [-1.925, 3.128, -15.454], [-0.241, 1.142, -15.397], [1.486, 7.95, -15.122], [-0.254, 5.661, -14.42], [-4.181, 3.434, -14.335], [-5.988, 7.224, -14.163], [6.087, 4.62, -14.012], [1.14, 10.514, -13.672], [5.968, 7.211, -13.64], [2.585, 6.131, -13.471], [-1.41, 7.71, -12.93], [3.965, 4.545, -12.184], [1.914, 8.308, -12.093], [-0.022, 4.367, -12.106], [2.038, 2.968, -12.03], [-4.076, 4.114, -11.927], [-0.246, 9.851, -11.845], [-1.99, 2.941, -11.644], [-1.96, 7.149, -10.297], [-6.006, 7.109, -10.084], [-3.954, 5.76, -10.093], [1.962, 7.058, -9.965], [-0.036, 5.662, -10.006], [3.987, 5.677, -10.002], [6.021, 7.053, -9.833], [0.004, 11.361, -9.907], [-2.004, 8.458, -8.123], [2.0, 2.828, -8.03], [2.026, 8.52, -8.012], [-2.022, 2.885, -7.938], [-4.011, 4.308, -8.06], [4.014, 4.224, -8.029], [-0.006, 4.25, -8.008], [0.007, 9.888, -7.977], [-4.01, 5.671, -6.015], [2.005, 7.088, -6.015], [0.0, 0.0, -6.015], [-2.005, 7.088, -6.015], [0.0, 5.671, -6.015], [-2.005, 1.418, -6.015], [4.01, 5.671, -6.015], [2.005, 1.418, -6.015], [-2.005, 8.506, -4.01], [-4.01, 4.253, -4.01], [2.005, 2.835, -4.01], [0.0, 9.924, -4.01], [2.005, 8.506, -4.01], [0.0, 4.253, -4.01], [-2.005, 2.835, -4.01], [4.01, 4.253, -4.01], [-8.019, 5.671, -2.005], [-2.005, 7.088, -2.005], [4.01, 5.671, -2.005], [2.005, 1.418, -2.005], [-4.01, 5.671, -2.005], [2.005, 7.088, -2.005], [0.0, 5.671, -2.005], [6.015, 7.088, -2.005], [2.005, 2.835, 0.0], [0.0, 9.924, 0.0], [-2.005, 2.835, 0.0], [4.01, 4.253, 0.0], [-2.005, 8.506, 0.0], [-4.01, 4.253, 0.0], [2.005, 8.506, 0.0], [0.0, 4.253, 0.0], [4.01, 5.671, 2.005], [-6.015, 7.088, 2.005], [0.0, 5.671, 2.005], [-2.005, 1.418, 2.005], [0.0, 0.0, 2.005], [-2.005, 7.088, 2.005], [-4.01, 5.671, 2.005], [2.005, 7.088, 2.005], [-2.005, 2.835, 4.01], [4.01, 4.253, 4.01], [2.005, 8.506, 4.01], [0.0, 4.253, 4.01], [2.005, 2.835, 4.01], [0.0, 9.924, 4.01], [-2.005, 8.506, 4.01], [-4.01, 4.253, 4.01], [0.0, 5.671, 6.015], [-2.005, 1.418, 6.015], [-4.01, 5.671, 6.015], [2.005, 7.088, 6.015], [4.01, 5.671, 6.015], [-6.015, 7.088, 6.015], [0.0, 0.0, 6.015], [-2.005, 7.088, 6.015], [0.078, 4.208, 7.931], [4.02, 4.205, 7.994], [-0.083, 9.992, 8.108], [-2.037, 2.929, 7.865], [-4.048, 4.267, 8.104], [1.94, 8.581, 8.024], [-2.017, 8.471, 7.997], [2.066, 2.736, 8.072], [0.084, 5.794, 9.751], [5.825, 7.198, 9.841], [-2.201, 6.787, 9.939], [-0.802, 10.936, 10.361], [4.213, 4.897, 10.341], [1.479, 7.695, 10.403], [-3.452, 4.447, 10.524], [2.606, 2.385, 10.458], [-1.975, 8.742, 11.448], [3.941, 7.19, 11.477], [0.023, 4.101, 11.566], [-5.953, 5.69, 11.568], [2.218, 5.262, 12.256], [-3.648, 6.69, 12.32], [0.397, 9.496, 12.342], [-1.698, 2.361, 12.313], [3.883, 3.414, 12.386], [-2.014, 4.788, 12.598], [-0.019, 0.567, 12.606], [2.0, 7.673, 12.679], [-0.485, 6.774, 12.698], [5.58, 5.311, 12.995], [-4.408, 3.94, 13.012], [1.545, 2.495, 13.09], [-1.984, 8.537, 14.192], [4.033, 7.133, 14.271], [-0.018, 4.365, 14.32], [-5.979, 5.722, 14.358], [1.546, 6.267, 14.523], [-4.418, 7.691, 14.544], [-0.413, 10.493, 14.563], [-2.425, 3.406, 14.57], [3.241, 4.414, 14.835], [-2.751, 5.82, 14.916], [-0.738, 1.557, 14.932], [1.268, 8.662, 14.946], [-0.471, 6.736, 16.159], [5.541, 5.303, 16.136], [-4.46, 3.899, 16.185], [1.549, 2.5, 16.161], [1.237, 4.909, 16.524], [-0.777, 9.142, 16.514], [5.247, 7.716, 16.536], [-4.772, 6.323, 16.545], [2.801, 6.833, 16.85], [-7.229, 5.42, 16.888], [-1.219, 4.003, 16.872], [-3.208, 8.258, 16.836], [-2.741, 5.835, 18.144], [3.278, 4.41, 18.133], [1.271, 8.663, 18.143], [-0.738, 1.582, 18.142], [0.838, 3.523, 18.463], [-1.167, 7.771, 18.464], [4.845, 6.343, 18.466], [-5.179, 4.932, 18.478], [0.522, 5.932, 18.835], [-1.481, 10.183, 18.82], [-3.49, 3.086, 18.832], [-5.495, 7.35, 18.828], [-1.206, 4.009, 20.059], [-3.198, 8.254, 20.065], [2.821, 6.83, 20.084], [-7.209, 5.42, 20.084], [0.493, 2.164, 20.42], [-1.509, 6.418, 20.435], [4.516, 4.995, 20.435], [2.501, 9.238, 20.44], [2.076, 4.105, 20.759], [0.073, 8.352, 20.772], [6.074, 6.944, 20.771], [-3.957, 5.52, 20.754], [-3.481, 3.104, 22.058], [-5.484, 7.35, 22.029], [0.541, 5.93, 22.06], [-1.451, 10.19, 22.055], [0.101, 0.801, 22.385], [-1.922, 5.043, 22.367], [4.138, 3.613, 22.365], [2.102, 7.847, 22.406], [-0.222, 3.208, 22.664], [-2.19, 7.46, 22.734], [3.802, 6.027, 22.745], [-6.248, 4.598, 22.724]]}, "structure_relaxed_in_r2scan": {"lattice_angstrom": [[8.019, 5.671, 0.0], [-8.019, 5.671, 0.0], [-0.705, -0.525, 41.948]], "species": ["Ta", "Ta", "Ta", "Ta", "Ni", "Ni", "Ni", "Ni", "Ta", "Ta", "Ta", "Ta", "Ga", "Ta", "Ta", "Ta", "Ni", "Ni", "As", "Ni", "As", "Ni", "Ta", "Ta", "Ta", "Ga", "As", "Ta", "Ga", "As", "Ga", "Ga", "As", "Ga", "As", "Ga", "As", "As", "Ga", "As", "As", "Ga", "As", "Ga", "Ga", "As", "Ga", "Ga", "Ga", "Ga", "Ga", "As", "As", "As", "As", "Ga", "As", "Ga", "As", "Ga", "As", "Ga", "As", "Ga", "As", "Ga", "As", "Ga", "As", "Ga", "As", "Ga", "As", "Ga", "As", "Ga", "As", "Ga", "As", "Ga", "As", "Ga", "As", "Ga", "As", "Ga", "As", "Ga", "As", "Ga", "As", "Ga", "As", "Ga", "As", "Ga", "As", "Ga", "As", "Ga", "As", "Ga", "As", "Ga", "As", "Ga", "As", "Ga", "As", "Ga", "As", "As", "As", "As", "Ga", "As", "Ga", "Ga", "Ga", "Ga", "As", "As", "Ga", "Ga", "As", "Ga", "Ga", "Ga", "Ga", "As", "As", "Ta", "Ta", "Ta", "Ta", "Ni", "Ni", "Ni", "Ni", "Ta", "Ta", "Ta", "Ta", "Ta", "Ta", "Ta", "Ta", "Ni", "Ni", "Ni", "Ni", "Ta", "Ta", "Ta", "Ta", "Ta", "Ta", "Ta", "Ta", "Ni", "Ni", "Ni", "Ni", "Ta", "Ta", "Ta", "Ta", "Ta", "Ta", "Ta", "Ta", "Ni", "Ni", "Ni", "Ni", "Ta", "Ta", "Ta", "Ta", "Ta", "Ta", "Ta", "Ta", "Ni", "Ni", "Ni", "Ni", "Ta", "Ta", "Ta", "Ta", "Ta", "Ta", "Ta", "Ta", "Ni", "Ni", "Ni", "Ni", "Ta", "Ta", "Ta", "Ta"], "cartesian_positions_angstrom": [[2.823, 4.709, -18.002], [-3.315, 6.174, -17.968], [-1.28, 1.976, -17.881], [0.765, 8.958, -17.917], [-7.572, 5.748, -17.597], [-3.472, 8.536, -17.554], [-1.623, 4.386, -17.542], [2.45, 7.08, -17.463], [0.054, 6.248, -17.269], [-4.046, 3.373, -17.242], [6.078, 4.87, -17.214], [2.035, 2.052, -17.241], [0.295, 3.731, -16.166], [-5.595, 5.233, -16.044], [4.468, 6.672, -15.795], [-1.494, 7.948, -15.712], [2.016, 5.412, -15.646], [0.01, 9.964, -15.684], [3.995, 4.015, -15.577], [-4.082, 7.302, -15.495], [-2.586, 5.419, -15.499], [-1.93, 3.15, -15.403], [-0.241, 1.127, -15.404], [1.554, 7.989, -15.178], [-0.158, 5.728, -14.372], [-4.138, 3.427, -14.352], [-5.995, 7.234, -14.159], [6.029, 4.626, -14.08], [1.135, 10.533, -13.711], [5.988, 7.178, -13.62], [2.595, 6.135, -13.451], [-1.412, 7.806, -12.876], [3.955, 4.542, -12.165], [1.88, 8.293, -12.039], [-0.055, 4.359, -12.078], [2.029, 2.98, -12.045], [-4.098, 4.104, -11.951], [-0.171, 9.869, -11.853], [-2.012, 2.926, -11.641], [-1.987, 7.16, -10.299], [-6.012, 7.13, -10.08], [-3.978, 5.747, -10.108], [1.958, 7.042, -9.931], [-0.058, 5.668, -9.997], [3.984, 5.661, -9.992], [6.018, 7.035, -9.826], [0.023, 11.37, -9.907], [-2.008, 8.457, -8.128], [1.999, 2.834, -8.03], [2.022, 8.532, -8.004], [-2.025, 2.88, -7.945], [-4.011, 4.31, -8.06], [4.014, 4.225, -8.012], [-0.012, 4.251, -8.001], [0.0, 9.894, -7.977], [-4.01, 5.671, -6.015], [2.005, 7.088, -6.015], [0.0, 0.0, -6.015], [-2.005, 7.088, -6.015], [0.0, 5.671, -6.015], [-2.005, 1.418, -6.015], [4.01, 5.671, -6.015], [2.005, 1.418, -6.015], [-2.005, 8.506, -4.01], [-4.01, 4.253, -4.01], [2.005, 2.835, -4.01], [0.0, 9.924, -4.01], [2.005, 8.506, -4.01], [0.0, 4.253, -4.01], [-2.005, 2.835, -4.01], [4.01, 4.253, -4.01], [-8.019, 5.671, -2.005], [-2.005, 7.088, -2.005], [4.01, 5.671, -2.005], [2.005, 1.418, -2.005], [-4.01, 5.671, -2.005], [2.005, 7.088, -2.005], [0.0, 5.671, -2.005], [6.015, 7.088, -2.005], [2.005, 2.835, 0.0], [0.0, 9.924, 0.0], [-2.005, 2.835, 0.0], [4.01, 4.253, 0.0], [-2.005, 8.506, 0.0], [-4.01, 4.253, 0.0], [2.005, 8.506, 0.0], [0.0, 4.253, 0.0], [4.01, 5.671, 2.005], [-6.015, 7.088, 2.005], [0.0, 5.671, 2.005], [-2.005, 1.418, 2.005], [0.0, 0.0, 2.005], [-2.005, 7.088, 2.005], [-4.01, 5.671, 2.005], [2.005, 7.088, 2.005], [-2.005, 2.835, 4.01], [4.01, 4.253, 4.01], [2.005, 8.506, 4.01], [0.0, 4.253, 4.01], [2.005, 2.835, 4.01], [0.0, 9.924, 4.01], [-2.005, 8.506, 4.01], [-4.01, 4.253, 4.01], [0.0, 5.671, 6.015], [-2.005, 1.418, 6.015], [-4.01, 5.671, 6.015], [2.005, 7.088, 6.015], [4.01, 5.671, 6.015], [-6.015, 7.088, 6.015], [0.0, 0.0, 6.015], [-2.005, 7.088, 6.015], [0.086, 4.194, 7.923], [4.027, 4.204, 7.974], [-0.054, 9.971, 8.054], [-2.021, 2.902, 7.892], [-4.03, 4.248, 8.094], [1.959, 8.556, 8.035], [-2.004, 8.47, 7.997], [2.08, 2.714, 8.114], [0.108, 5.751, 9.76], [5.864, 7.099, 9.836], [-2.172, 6.756, 9.936], [-0.709, 10.888, 10.314], [4.117, 4.891, 10.32], [1.423, 7.718, 10.438], [-3.466, 4.484, 10.503], [2.616, 2.347, 10.479], [-2.025, 8.77, 11.365], [3.914, 7.225, 11.407], [0.048, 4.039, 11.537], [-6.022, 5.701, 11.545], [2.211, 5.263, 12.217], [-3.656, 6.641, 12.298], [0.34, 9.474, 12.338], [-1.717, 2.374, 12.285], [3.857, 3.378, 12.351], [-1.971, 4.79, 12.669], [-0.062, 0.566, 12.659], [2.01, 7.673, 12.702], [-0.498, 6.766, 12.545], [5.558, 5.285, 12.996], [-4.388, 3.922, 12.946], [1.543, 2.45, 13.107], [-1.975, 8.518, 14.157], [4.029, 7.111, 14.261], [-0.01, 4.367, 14.292], [-5.977, 5.663, 14.308], [1.516, 6.251, 14.504], [-4.404, 7.682, 14.547], [-0.432, 10.481, 14.587], [-2.442, 3.379, 14.571], [3.236, 4.411, 14.785], [-2.77, 5.806, 14.903], [-0.749, 1.555, 14.919], [1.24, 8.634, 14.921], [-0.488, 6.719, 16.193], [5.53, 5.301, 16.129], [-4.469, 3.88, 16.185], [1.554, 2.498, 16.153], [1.25, 4.915, 16.533], [-0.783, 9.138, 16.523], [5.25, 7.726, 16.557], [-4.78, 6.322, 16.535], [2.794, 6.837, 16.846], [-7.234, 5.424, 16.892], [-1.222, 4.019, 16.866], [-3.226, 8.278, 16.854], [-2.76, 5.838, 18.156], [3.27, 4.418, 18.174], [1.266, 8.662, 18.162], [-0.748, 1.588, 18.169], [0.824, 3.542, 18.473], [-1.186, 7.787, 18.481], [4.826, 6.362, 18.482], [-5.196, 4.953, 18.486], [0.508, 5.959, 18.846], [-1.497, 10.212, 18.818], [-3.505, 3.116, 18.853], [-5.514, 7.381, 18.832], [-1.2, 4.053, 20.098], [-3.206, 8.304, 20.084], [2.816, 6.873, 20.122], [-7.227, 5.46, 20.108], [0.486, 2.214, 20.453], [-1.519, 6.465, 20.468], [4.506, 5.057, 20.487], [2.485, 9.297, 20.478], [2.056, 4.169, 20.801], [0.051, 8.412, 20.791], [6.061, 7.009, 20.798], [-3.972, 5.591, 20.79], [-3.511, 3.161, 22.101], [-5.508, 7.409, 22.088], [0.518, 5.982, 22.119], [-1.48, 10.245, 22.107], [0.062, 0.875, 22.418], [-1.95, 5.099, 22.408], [4.117, 3.681, 22.407], [2.076, 7.918, 22.427], [-0.218, 3.292, 22.724], [-2.224, 7.522, 22.756], [3.782, 6.115, 22.824], [-6.278, 4.687, 22.79]]}}], "notes_on_the_results": {"notes": ["in 1 of its 2 cells the two crystals have mixed, so the interface isn't abrupt: the barrier there is that of the mixed layer found, and not of the contact's own crystal and face, and the interface energy includes the heat of that reaction, as far as this thin cell and short search let it go", "the search could add or remove atoms at the chemical potentials given, as if from a reservoir, and the interface energy includes what that gained; had the two crystals been their only source, with pure elements left over, the same cells would give 1.24 J/m², or less if those elements reacted in turn", "the calculated gap is 0.2 to 0.4 eV narrower than the measured one"]}, "run_times": ["structure search with the learned potential PET-MAD, 2 runs (182 to 203 atoms): 554 to 644 s each on 16 vCPUs (Intel Xeon).", "r²SCAN relaxation in our DFT code (182 atoms): 486 s on 16 vCPUs (AMD EPYC).", "r²SCAN single point in our DFT code (182 atoms): 448 s on 60 vCPUs (AMD EPYC).", "r²SCAN relaxation in our DFT code (203 atoms): 314 s on 60 vCPUs (AMD EPYC).", "r²SCAN single point in our DFT code (203 atoms): 484 s on 60 vCPUs (AMD EPYC)."]}